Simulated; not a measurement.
{"formula": "RbBa2VF8", "space_group": "P2/m", "property": "refractive index and optical absorption", "method": {"name": "r²SCAN+U by independent particles, moved to HSE06's gap, without excitons, local fields, phonons or spin–orbit coupling", "program": "dft", "known_error": "We have no test on magnets, and in our tests on 54 other crystals with direct gaps over 1.2 eV, it missed the refractive index measured below the gap by 3% on average."}, "notes": ["In a magnet one shift for all transitions is crude, and those within an ion's own shell, which colour many such crystals, are missing.", "The onsets share the error of HSE06's gap. In our tests on 44 magnetic insulators of 3d metals, HSE06 missed the measured gap, mostly an edge of absorption, by 0.7 eV on average, and was usually too wide.", "Coordinates of k are in the reciprocal axes of the conventional cell.", "The remaining notes are on the crystal's structure and ground state.", "In our tests on five chlorides and bromides, the gap in r²SCAN with a U was up to 1.5 eV too narrow. We have tested no fluoride, whose gap may be several eV too narrow.", "r²SCAN+U can choose the wrong magnetic order, or give one to a crystal that really has none."], "caution": "The crystal's structure or ground state is in some doubt; see the notes after the results.", "values": {"refractive_index_at_long_wavelengths": 1.49, "electronic_permittivity": 2.23, "refractive_index_at_589_nm": 1.5, "refractive_index_at_589_nm_by_polarisation": {"at 27° from a": 1.48, "at 37° from c": 1.51, "along b": 1.52}, "birefringence_at_long_wavelengths": 0.035, "birefringence_at_589_nm": 0.036, "abbe_number": 82, "onset_of_direct_absorption_at_1_per_μm_eV": 6.61, "onset_above_band_gap_eV": 2.91, "onset_of_direct_absorption_at_10_per_μm_eV": 8.73, "direct_absorption_at_589_nm_per_μm": 0, "efficiency_of_an_ideal_solar_cell_0.5_μm_thick_by_direct_absorption_percent": 0.0}, "structure": {"cell": {"a": 4.554, "b": 8.333, "c": 5.67, "beta": 99.75}, "sites": [["Rb", "1a", 0, 0, 0], ["Ba", "2l", 0.5, 0.2585, 0.5], ["V", "1b", 0, 0.5, 0], ["F", "2m", 0.4307, 0, 0.7244], ["F", "2n", 0.3901, 0.5, 0.198], ["F", "4o", 0.0675, 0.3236, 0.7785]], "relaxed_in": "r²SCAN+U (U = 1 eV on V)", "starting_structure": "a calculated one from the Alexandria database"}, "ground_state": {"method": "r²SCAN+U", "program": "dft", "energy_above_hull_meV_per_atom": 97, "magnetic_order": "ferromagnetic", "kind_of_order_is_decided_in_this_method": false}, "notes_on_the_results": {"notes": ["Every transition is moved up by 1.78 eV, which makes the least direct gap 3.71 eV, as in HSE06. That is also its band gap, to within 0.02 eV.", "The transition across r²SCAN+U's least direct gap, at the zone-boundary point k = (0.5, 0.5, −0.5), is forbidden or nearly so: its Kane energy 2|p|²/m is under 0.01 eV. No transition at that point up to 3.0 eV higher has a mean Kane energy of 1 eV.", "Direct absorption that is under 1 per μm, but can still matter in a thick piece, begins at the least direct gap of 3.71 eV.", "Some polarisation reaches 1 per μm at 6.57 eV, and at 7.02 eV all of them do, a spread of 0.45 eV. The first polarisation lies perpendicular to the ab plane and the last at 5° from c, 17° apart. In between, the strongest absorption falls back to 0.65 per μm, at 6.71 eV.", "Up to 11 eV, the mean ε₂, smoothed by 0.1 eV, has peaks of 0.30 at 7.7 eV, 1.9 at 10.6 eV and 1.7 at 11.0 eV.", "The mean indices, the absorption, its onsets and the efficiency are from n and k averaged over the three principal polarisations, whose permittivities are the eigenvalues of the complex tensor. The electronic permittivity is the mean of those eigenvalues in the static limit, and so needn't be the mean index squared.", "The remaining notes are on the crystal's structure and ground state.", "The magnetic order is undecided, since the lowest states are too close to rank with confidence."]}, "run_times": {"this_property": ["HSE06 single point with band energies (12 atoms, 40 k-points, bands at 4 k-points, spin-polarised): 60 s on 16 vCPUs (Intel Xeon).", "r²SCAN+U single point with independent-particle optics (12 atoms, 192 k-points, 96-point k-mesh for the optics, 108 bands, k·p interpolation between the k-points, spin-polarised): 50 s on 16 vCPUs (Intel Xeon).", "r²SCAN+U single point with independent-particle optics (12 atoms, 192 k-points, 1 k-point for the optics, 34 empty bands, spin-polarised): 63 s on 16 vCPUs (Intel Xeon).", "Together these used 46 vCPU-minutes."]}}